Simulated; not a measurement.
{"step": "Ta(NH)Br4* → TaNBr4* + H*", "face": "ε-TaN(10-11)", "about": "Part of a network of reactions for the thermal atomic layer deposition of TaN on itself. The slab was cut from the crystal at rev-vdW-DF2's lattice (a = 5.210, c = 2.913 Å), and is 9.2 Å thick, with its lowest 58% of atoms held and N outermost. In rev-vdW-DF2 it had the lowest surface energy of 12 endings with the film's own formula, of 4 low-index faces that aren't polar, each in its smallest cell. In rev-vdW-DF2's tests of this slab with Cl, CO and an adatom, a finer k-mesh than the energies' moved an energy of adsorption by up to 0.02 eV (0.7%), a wider cell (where the site was the same) by 0.006 eV (0.3%), and more held layers by 0.03 eV (1.1%), where the percentages are of those energies' mean size. Vibrations are taken on a rigid slab, so by the reduced mass the stretch of a bond to one of its N, other than H's, can be a quarter or more too low. The film is taken to be this form of the crystal, though it may grow in another, or be amorphous.", "method": "Plane-wave PAW DFT in our DFT code. rev-vdW-DF2 made the structures and vibrations, from starts that learned potentials proposed, and r²SCAN+rVV10, optB88-vdW and RPBE are single points on those structures. optB88-vdW is close kin to rev-vdW-DF2, so their agreement shows little, and RPBE has no dispersion, so it binds large fragments too weakly. A star marks what is adsorbed. Each fragment is alone in its cell on a clean face, where a film that grows is crowded and rough. Energies are electronic, with no zero-point energy unless they say so. The slab is Ta48N48, with its lowest 56 atoms held, in a cell of 1.12 nm² by 27.5 Å, with a dipole correction. Its k-mesh is 2×2 shifted for structures and 3×3 shifted for energies, which are extrapolated from a Gaussian smearing of 0.2 eV. Each energy had a search for lower electronic states. rev-vdW-DF2's also tested for a magnet, and the other methods have spin only where it found one. Wavenumbers are with the slab held still, so by the reduced mass the stretch of a bond to one of its atoms is too low, by up to about half where that atom is much the lighter. Reactants and products are each at their lowest found, and apart, from runs that aren't among those timed here. Atoms count as bonded within 1.22 times the sum of their covalent radii plus 0.1 Å, and hollows of different stacking aren't told apart.", "search": "The learned potential PET-MAD began 36 scans and 80 guesses with the bonds half made, and refined the lowest, which it also tried at 24 other places. Another learned potential climbed from 32 copies of the lowest tops. DFT tried 1 of the lowest paths, and a lower one may exist. Moves between sites and conformers are taken to be faster than the step. One calculator jumped between all these structures, which is the likely cause of any warning on its trajectory's energy.", "known_errors": ["Against 15 barriers of small molecules on Ru, Rh, Ir and NiAl, derived from measurements (three are those of functionals that match molecular beams, one of them RPBE), the mean absolute error was 0.41 eV (46% of the mean size) in rev-vdW-DF2, 0.50 (55%) in r²SCAN+rVV10, 0.35 (39%) in optB88-vdW and 0.16 (18%) in RPBE. On average rev-vdW-DF2 put the 7 from the gas 0.56 eV (77%) too low, the 5 splittings on the surface 0.29 eV (31%) too low and the 3 recombinations 0.28 eV (22%) too high. In rev-vdW-DF2, 29 differences between them of over 0.2 eV (0.87 on average) were 58% off, and 86% had the right sign. So rev-vdW-DF2 missed our pass mark (0.2 eV and 25%, with differences under 50% off and 85% right in sign). RPBE met it. Trends between faces are barely tested. No measured case had a halogen, a precursor or a large ligand, or was on Mo or a silicide.", "In all 26 whole reactions that were checked against tabulated enthalpies (of metal halides, carbonyls and RuO₄), all four methods put the way from the gaseous precursor to the film too far uphill, by a mean 1.6 to 1.9 eV a molecule (47% to 57% of the mean size). Their spread doesn't show this error, and how it's shared among the steps is unknown.", "A random 162 steps were searched again on PET-MAD alone, about three times as hard and from another seed. In rev-vdW-DF2 its top was over 0.1 eV lower (about 14% of a typical barrier) in 24, and that much higher in 11. Only 10 of the lower ones were converged saddles that lead to the products, and those were at most 0.5 eV lower.", "As a test of the program alone, VASP made r²SCAN+rVV10 single points on the same structures for 1099 steps of smaller fragments without spin. Its barriers differed from our DFT code's by a mean 0.004 eV (0.6% of their mean size), and by at most 0.03."], "outcome": "The top is a saddle that was converged on DFT's forces, with a negative curvature along its mode. DFT relaxations from its two sides gave the structures before and after it. Those could stop at 0.05 eV/Å, so either may be a shelf and no true minimum.", "top_above_the_reactants_eV": {"rev-vdW-DF2": 0.95, "r²SCAN+rVV10": 1.06, "optB88-vdW": 1.01, "RPBE": 0.95, "range": "0.11 eV, 11% of their mean size (0.11 eV without RPBE)"}, "reaction_energy_eV": {"rev-vdW-DF2": -0.89, "r²SCAN+rVV10": -0.91, "optB88-vdW": -0.92, "RPBE": -0.9, "range": "0.03 eV, 3% of their mean size (0.03 eV without RPBE)", "signs": "agree"}, "rates": {"about": "By transition-state theory, at kT/h over the highest in free energy of the top and the two sides, with no tunnelling, diffusion or count of equivalent paths. Where two fragments meet, a constant is per site, and is to be multiplied by both coverages. The adsorbate's atoms vibrate harmonically on a rigid slab, with imaginary modes and those under 50 cm⁻¹ raised to that, which understates the entropy of what is loosely bound.", "°C": [200, 300, 400], "forward": {"rev-vdW-DF2_zero_point_change_to_the_top_eV": -0.14, "rev-vdW-DF2_prefactor_over_the_top_at_300_°C_per_s": "8.8e+12", "log10_rate_constant_per_s": {"rev-vdW-DF2": [4.2, 5.8, 6.9], "r²SCAN+rVV10": [3.1, 4.9, 6.1], "optB88-vdW": [3.6, 5.3, 6.5], "RPBE": [4.2, 5.8, 6.9], "range": [1.1, 0.9, 0.8], "range_without_RPBE": [1.1, 0.9, 0.8]}}, "backward": {"rev-vdW-DF2_zero_point_change_to_the_top_eV": -0.05, "rev-vdW-DF2_prefactor_over_the_top_at_300_°C_per_s": "8.2e+12", "log10_rate_constant_per_s": {"rev-vdW-DF2": [-6.2, -2.8, -0.5], "r²SCAN+rVV10": [-7.6, -3.9, -1.4], "optB88-vdW": [-7.1, -3.5, -1.0], "RPBE": [-6.3, -2.9, -0.5], "range": [1.4, 1.1, 0.9], "range_without_RPBE": [1.4, 1.1, 0.9]}}}, "in_rev-vdW-DF2": {"apart": {"Ta(NH)Br4*": "Ta to 1 N and 2 Ta; Br to 1 Ta (×2); Br to 2 Ta; N to 2 Ta", "TaNBr4*": "Ta to 1 N and 2 Ta; Br to 1 Ta (×3); N to 2 Ta", "H*": "H to 2 Ta"}, "along_the_path": {"before": {"eV_against_the_top_on_the_structures_mesh": -0.94, "parting_N6–H7_Å": 1.03, "bonded": "Ta to 1 N and 2 Ta; Br to 1 Ta (×2); Br to 2 Ta; N to 2 Ta"}, "top": {"eV_against_the_top_on_the_structures_mesh": 0.0, "parting_N6–H7_Å": 1.34, "bonded": "Ta to 1 N and 2 Ta; Br to 1 Ta (×2); Br to 2 Ta; N to 2 Ta; H to 1 Ta"}, "after": {"eV_against_the_top_on_the_structures_mesh": -1.02, "parting_N6–H7_Å": 2.6, "bonded": "Ta to 1 N and 2 Ta; Br to 1 Ta (×3); N to 2 Ta; H to 1 N"}}, "at_the_top": {"bonds_to_the_slab_Å": {"Ta1–N(s)": [2.05], "Ta1–Ta(s)": [2.89, 2.93], "Br3–Ta(s)": [2.65], "Br4–Ta(s)": [2.65], "Br5–Ta(s)": [2.59, 3.26], "N6–Ta(s)": [2.16, 2.32], "H7–Ta(s)": [2.07]}, "own_bonds_Å": {"Ta1–Br2": 2.51, "Ta1–Br3": 2.71, "Ta1–Br4": 2.93, "Ta1–Br5": 3.11, "Ta1–N6": 1.92, "N6–H7": 1.34}, "bader_charge_e": -1.18, "bader_charges_e": {"Ta1": 1.94, "Br2": -0.55, "Br3": -0.5, "Br4": -0.53, "Br5": -0.55, "N6": -1.43, "H7": 0.44}, "work_function_eV": {"clean": 4.28, "with_it": 5.18}, "d_band_centre_of_the_bonded_atoms_when_clean_eV": 0.88, "largest_move_of_a_slab_atom_Å": 0.17, "wavenumbers_cm-1": "1592i 35 42 55 62 71 73 87 95 105 116 140 160 164 178 247 371 402 738 976 1452", "structure_Å": "Ta1 0.00 0.00 1.65; Br2 0.35 0.05 4.14; Br3 -2.52 0.89 2.09; Br4 2.25 -1.85 1.90; Br5 2.53 1.81 1.68; N6 -0.89 -1.38 0.67; H7 -0.58 -2.69 0.75; Ta(s) 1.27 0.30 -0.92; Ta(s) -2.02 0.30 -0.45; N(s) -0.25 1.31 0.09; Ta(s) 3.38 -2.23 -0.46; Ta(s) 3.44 2.92 -0.48; Ta(s) -0.65 -2.27 -1.28"}}, "run_times": ["a search for a fragment's poses with the learned potential PET-MAD (103 atoms): 1,155 s on 16 vCPUs (AMD EPYC).", "a search for a step's saddles with the learned potential PET-MAD (103 atoms): 2,503 s on 16 vCPUs (Intel Xeon).", "rev-vdW-DF2 search for a saddle and its ends in our DFT code, with the learned potential PET-MAD choosing the steps (103 atoms): 731 s on 16 vCPUs (AMD EPYC).", "rev-vdW-DF2 relaxation of a slab in our DFT code (96 atoms): 72 s on 16 vCPUs (AMD EPYC).", "rev-vdW-DF2 single point on a slab in our DFT code, with a search for lower electronic states, 3 runs (96 to 103 atoms): 88 to 810 s each on 16 vCPUs (AMD EPYC, Intel Xeon).", "r²SCAN+rVV10 single point on a slab in our DFT code, with a search for lower electronic states, 2 runs (96 to 103 atoms): 280 to 428 s each on 16 vCPUs (AMD EPYC, Intel Xeon).", "optB88-vdW single point on a slab in our DFT code, with a search for lower electronic states, 2 runs (96 to 103 atoms): 127 to 354 s each on 16 vCPUs (Intel Xeon).", "RPBE single point on a slab in our DFT code, with a search for lower electronic states, 2 runs (96 to 103 atoms): 100 to 103 s each on 16 vCPUs (AMD EPYC, Intel Xeon).", "searches for saddles and their ends with a learned potential, and not DFT (103 atoms): 22 s on one shared H100.", "rev-vdW-DF2 force constants of an adsorbate by finite differences in our DFT code, 2 runs (103 atoms): 725 to 841 s each on 16 vCPUs (AMD EPYC)."]}